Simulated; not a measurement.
{"formula": "FeSO3", "space_group": "R-3", "property": "refractive index and optical absorption", "method": {"name": "r²SCAN+U by independent particles, moved to HSE06's gap, without excitons, local fields, phonons or spin–orbit coupling", "program": "dft", "known_error": "We have no test on magnets, and in our tests on 54 other crystals with direct gaps over 1.2 eV, it missed the refractive index measured below the gap by 3% on average."}, "notes": ["In a magnet one shift for all transitions is crude, and those within an ion's own shell, which colour many such crystals, are missing.", "The onsets share the error of HSE06's gap. In our tests on 44 magnetic insulators of 3d metals, HSE06 missed the measured gap, mostly an edge of absorption, by 0.7 eV on average, and was usually too wide.", "Coordinates of k are in the reciprocal axes of the conventional cell.", "The remaining notes are on the crystal's structure and ground state.", "In our tests on oxides, the gap in r²SCAN with a U missed measured ones by 0.5 eV on average, and was about as often too wide as too narrow.", "r²SCAN+U can choose the wrong magnetic order, or give one to a crystal that really has none."], "caution": "The crystal's structure or ground state is in some doubt; see the notes after the results.", "structure": {"cell": {"a": 12.799, "c": 7.811}, "sites": [["Fe", "18f", 0.0481, 0.2729, 0.0869], ["S", "18f", 0.0122, 0.1696, 0.6943], ["O", "18f", 0.017, 0.7328, 0.3674], ["O", "18f", 0.0377, 0.856, 0.1201], ["O", "18f", 0.0903, 0.8507, 0.7222]], "relaxed_in": "r²SCAN+U (U = 2.5 eV on Fe)", "starting_structure": "a measured one from the Crystallography Open Database"}, "values": {"refractive_index_at_long_wavelengths": 1.84, "electronic_permittivity": 3.39, "refractive_index_at_589_nm": 1.87, "birefringence_at_long_wavelengths": 0.002, "birefringence_at_589_nm": 0.001, "abbe_number": 36, "onset_of_direct_absorption_at_1_per_μm_eV": 4.11, "onset_above_band_gap_eV": 0.05, "onset_of_direct_absorption_at_10_per_μm_eV": 5.62, "direct_absorption_at_589_nm_per_μm": 0, "efficiency_of_an_ideal_solar_cell_0.5_μm_thick_by_direct_absorption_percent": 0.0}, "ground_state": {"method": "r²SCAN+U", "program": "dft", "energy_above_hull_meV_per_atom": 83, "magnetic_order": "antiferromagnetic"}, "notes_on_the_results": {"notes": ["Every transition is moved up by 0.72 eV, which makes the least direct gap 4.07 eV, as in HSE06. That is also its band gap.", "The transition across r²SCAN+U's least direct gap, at a point near k = (0.13, 0.6, 0.48), is forbidden or nearly so: its Kane energy 2|p|²/m is under 0.01 eV. No transition at that point up to 3.0 eV higher has a mean Kane energy of 1 eV.", "The polarisations' onsets lie close together: their spread, from where one reaches 1 per μm to where all do, is 0.07 eV.", "Up to 11 eV, the mean ε₂, smoothed, has peaks of 0.21 at 4.3 eV, 0.59 at 5.0 eV and 3.5 at 8.1 eV.", "The remaining notes are on the crystal's structure and ground state.", "One compound that might be among its lowest competing phases, Fe₇S₈ (from the Materials Project, space group P3_121, with 45 atoms in its primitive cell), went uncalculated, so the energy above the hull may be too low."]}, "run_times": {"this_property": ["HSE06 single point with band energies (30 atoms, 3×3×3 k-mesh, bands at 3 k-points, spin-polarised): 3.3 min on 16 vCPUs (AMD EPYC).", "r²SCAN+U single point with independent-particle optics, 2 runs (30 atoms, 5×5×5 k-mesh, spin-polarised): 1.9 min (1 k-point for the optics, 76 empty bands) and 36 min (113 empty bands) on 16 vCPUs (AMD EPYC).", "Together these used 11 vCPU-hours."]}}